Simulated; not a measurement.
{"material": "amorphous In₂O₃ on Si", "family": "amorphous insulators on silicon, germanium and other cubic channels", "design": {"channel": "Si", "host": "In", "guest": null, "share": 0.2, "nitrogen": 0}, "what": "one periodic stack of amorphous In₂O₃ and Si(001), with two interfaces", "formula": "In52O94Si88", "method": "A stack is periodic, with two abrupt interfaces on Si(001), and has no native oxide, interlayer, hydrogen or fixed charge. The insulator has just enough extra anions to take the electrons of the faces' cut bonds. The insulator was melted and quenched between the faces by the learned potential PET-MAD, with every mass set to 25 u, under restraints that keep the channel whole, its back bonds free of anions, the anions apart and the film unpolarised. Then r²SCAN relaxed it for up to about eight steps at one k-point, with the channel's inner planes held, and lined up the two sides by the potentials at their atoms. The insulator's edges are medians over 6 cells of the glass alone, which PET-MAD quenched and r²SCAN relaxed. They are from PBE0 with 1/ε∞ of exact exchange, in one snapshot of PET-MAD's zero-point and 300 K vibrations. The channel's edges are HSE06's at r²SCAN's lattice, with the valence edge raised as spin–orbit coupling raises r²SCAN's. The code is our DFT code, but for the channel's lattice and spin–orbit shift and the glass's ε∞, which are VASP's.", "check_against_measurements": {"summary": "This method failed its check, against internal photoemission from one group on 12 channels and photoemission from seven groups on silicon. Between channels, a change in the insulator's conduction edge over the channel's valence edge was 0.68 eV off (root mean square), where 0.5 was allowed and predicting no change gives 0.70. A change of insulator was 0.69 eV off for electrons, against 0.64, and 0.87 for holes, against 0.92. Without silica, both were about twice as far off as predicting no change. Against internal photoemission, the conduction edges of insulators other than silica lay 0.5 eV too low on silicon, on average, and 0.5 eV too high on germanium. Barriers for holes were 0.7 eV too high on average, and Al₂O₃'s and HfO₂'s on silicon 0.9 to 2.3 eV too high. Nine of the alloy channels weren't compared, SiGe among them. The channel's gap, which the barrier for electrons subtracts, is unchecked, as are the density, the permittivity and the bonds.", "properties": {}}, "caveats": ["The potential feels no long-range field, and it sets where the ions near the interface end up, and so the interface's dipole. Melting eight pairs again in r²SCAN moved their mean barriers by up to 0.7 eV, and the standard errors leave that out.", "A stack has a gap if r²SCAN gives it over 0.3 eV at its one k-point. The others are averaged in, and the mean is unsound if they are the majority.", "By our own rule, a cell is partly crystallised if its cations' strongest Bragg peak is over half a perfect crystal's. Glassy ones have 0.15 to 0.4 of it, and some lie between.", "The hybrid's gaps of these glasses can miss those of real films by about 2 eV either way. Silica's is 9.9 eV against a measured 8.9 (Afanas'ev and Stesmans, 2000)."], "this_stack": {"electron_barrier_ev": null, "hole_barrier_ev": null, "r2scan_gap_at_one_k_point_ev": 0.143}, "mean_of_all_stacks": {"electron_barrier_ev": null, "hole_barrier_ev": null, "percent_with_a_gap": 20.0}, "partly_crystallised": false, "strongest_bragg_peak_of_the_cations": 0.366, "mean_atom_of_the_channel_faces": {"bonds_to_insulator_anions": 2.25, "bonds_to_insulator_cations": 0.0, "bonds_along_the_face": 0.0, "share_with_under_four_bonds": 0.0}, "largest_force_left_ev_angstrom": 0.065, "quench_ps": 14.4, "structure_from_learned_potential": {"lattice_angstrom": [[10.88, 0.0, 0.0], [0.0, 10.88, 0.0], [0.0, 0.0, 32.515]], "sites_fractional": [["Si", 0.0266, 0.003, 0.4166], ["Si", 0.225, 0.2192, 0.4191], ["Si", 0.9313, 0.4847, 0.4534], ["Si", 0.2752, 0.7673, 0.4162], ["Si", 0.4703, 0.9795, 0.4201], ["Si", 0.7768, 0.2563, 0.4187], ["Si", 0.5373, 0.51, 0.441], ["Si", 0.7103, 0.7439, 0.4208], ["Si", 0.1414, 0.3709, 0.3768], ["Si", 0.3713, 0.1215, 0.3779], ["Si", 0.1329, 0.87, 0.3743], ["Si", 0.3831, 0.6142, 0.3792], ["Si", 0.6206, 0.377, 0.3826], ["Si", 0.8845, 0.1204, 0.3766], ["Si", 0.6123, 0.879, 0.3768], ["Si", 0.8608, 0.6391, 0.3792], ["Si", 0.0026, 0.2544, 0.3356], ["Si", 0.2511, 0.0008, 0.3334], ["Si", 0.9969, 0.7495, 0.3353], ["Si", 0.2548, 0.5015, 0.3345], ["Si", 0.5, 0.2518, 0.3373], ["Si", 0.7492, 0.9996, 0.336], ["Si", 0.4967, 0.7462, 0.335], ["Si", 0.7455, 0.4988, 0.337], ["Si", 0.125, 0.125, 0.2928], ["Si", 0.375, 0.375, 0.2928], ["Si", 0.125, 0.625, 0.2928], ["Si", 0.375, 0.875, 0.2928], ["Si", 0.625, 0.125, 0.2928], ["Si", 0.875, 0.375, 0.2928], ["Si", 0.625, 0.625, 0.2928], ["Si", 0.875, 0.875, 0.2928], ["Si", 0.0, 0.0, 0.251], ["Si", 0.25, 0.25, 0.251], ["Si", 0.0, 0.5, 0.251], ["Si", 0.25, 0.75, 0.251], ["Si", 0.5, 0.0, 0.251], ["Si", 0.75, 0.25, 0.251], ["Si", 0.5, 0.5, 0.251], ["Si", 0.75, 0.75, 0.251], ["Si", 0.125, 0.375, 0.2091], ["Si", 0.375, 0.125, 0.2091], ["Si", 0.125, 0.875, 0.2091], ["Si", 0.375, 0.625, 0.2091], ["Si", 0.625, 0.375, 0.2091], ["Si", 0.875, 0.125, 0.2091], ["Si", 0.625, 0.875, 0.2091], ["Si", 0.875, 0.625, 0.2091], ["Si", 0.0, 0.25, 0.1673], ["Si", 0.25, 0.0, 0.1673], ["Si", 0.0, 0.75, 0.1673], ["Si", 0.25, 0.5, 0.1673], ["Si", 0.5, 0.25, 0.1673], ["Si", 0.75, 0.0, 0.1673], ["Si", 0.5, 0.75, 0.1673], ["Si", 0.75, 0.5, 0.1673], ["Si", 0.125, 0.125, 0.1255], ["Si", 0.375, 0.375, 0.1255], ["Si", 0.125, 0.625, 0.1255], ["Si", 0.375, 0.875, 0.1255], ["Si", 0.625, 0.125, 0.1255], ["Si", 0.875, 0.375, 0.1255], ["Si", 0.625, 0.625, 0.1255], ["Si", 0.875, 0.875, 0.1255], ["Si", 0.9962, 0.0038, 0.0846], ["Si", 0.2482, 0.2544, 0.0815], ["Si", 0.0064, 0.4965, 0.0809], ["Si", 0.2526, 0.7473, 0.0828], ["Si", 0.4965, 0.0047, 0.0823], ["Si", 0.7512, 0.2488, 0.0829], ["Si", 0.4955, 0.5013, 0.0829], ["Si", 0.7546, 0.747, 0.0851], ["Si", 0.1358, 0.3827, 0.034], ["Si", 0.3711, 0.13, 0.0384], ["Si", 0.1252, 0.8806, 0.0455], ["Si", 0.3653, 0.6158, 0.0383], ["Si", 0.6255, 0.3745, 0.0426], ["Si", 0.8747, 0.1254, 0.0396], ["Si", 0.6286, 0.8737, 0.0454], ["Si", 0.8807, 0.6264, 0.0416], ["Si", 0.0252, 0.2248, 0.998], ["Si", 0.228, 0.0096, 0.9987], ["Si", 0.986, 0.7792, 0.0026], ["Si", 0.2809, 0.4764, 0.9762], ["Si", 0.4849, 0.2757, 0.9977], ["Si", 0.7655, 0.9737, 0.0], ["Si", 0.5259, 0.7246, 0.0063], ["Si", 0.7327, 0.519, 0.0025], ["In", 0.005, 0.1293, 0.67], ["O", 0.2206, 0.5991, 0.8421], ["O", 0.4114, 0.4028, 0.9841], ["O", 0.5917, 0.0335, 0.69], ["In", 0.895, 0.7465, 0.5027], ["In", 0.7051, 0.1857, 0.6638], ["O", 0.4742, 0.5893, 0.7781], ["O", 0.0239, 0.3371, 0.8757], ["In", 0.9069, 0.7893, 0.6855], ["O", 0.4921, 0.7914, 0.9626], ["In", 0.3947, 0.6561, 0.7218], ["O", 0.7, 0.7555, 0.8199], ["In", 0.6352, 0.8342, 0.9206], ["O", 0.8528, 0.0098, 0.7906], ["O", 0.8848, 0.6644, 0.6296], ["O", 0.6654, 0.348, 0.6984], ["O", 0.2395, 0.2306, 0.5905], ["O", 0.6462, 0.2041, 0.7875], ["O", 0.9881, 0.9376, 0.461], ["O", 0.7599, 0.8224, 0.4625], ["In", 0.2067, 0.801, 0.5144], ["In", 0.0116, 0.1539, 0.9013], ["In", 0.1929, 0.0405, 0.5945], ["In", 0.6416, 0.1399, 0.9111], ["In", 0.7083, 0.9926, 0.4906], ["O", 0.2156, 0.0636, 0.6596], ["O", 0.7753, 0.453, 0.9616], ["O", 0.5292, 0.0391, 0.462], ["O", 0.8061, 0.7917, 0.5565], ["O", 0.3663, 0.7422, 0.5421], ["O", 0.6343, 0.629, 0.9909], ["O", 0.697, 0.9997, 0.9552], ["O", 0.975, 0.9735, 0.8845], ["O", 0.2663, 0.3593, 0.851], ["O", 0.8591, 0.0488, 0.5301], ["In", 0.0536, 0.4745, 0.5404], ["O", 0.2779, 0.9342, 0.9602], ["O", 0.992, 0.0657, 0.6055], ["In", 0.5555, 0.4194, 0.7476], ["O", 0.8709, 0.3539, 0.4422], ["In", 0.2361, 0.4959, 0.4445], ["O", 0.8278, 0.1504, 0.713], ["O", 0.5187, 0.2391, 0.6369], ["O", 0.3688, 0.8746, 0.4351], ["O", 0.5104, 0.208, 0.9535], ["O", 0.5674, 0.7773, 0.6184], ["In", 0.1579, 0.492, 0.8915], ["O", 0.4755, 0.7938, 0.8839], ["O", 0.1783, 0.8459, 0.6112], ["O", 0.0833, 0.5063, 0.6062], ["O", 0.794, 0.8936, 0.6472], ["In", 0.3384, 0.2569, 0.9047], ["O", 0.803, 0.7727, 0.8974], ["O", 0.7281, 0.1665, 0.4564], ["O", 0.911, 0.3121, 0.7898], ["O", 0.6085, 0.592, 0.5451], ["O", 0.4102, 0.4896, 0.6045], ["In", 0.4127, 0.0924, 0.6642], ["O", 0.8819, 0.4223, 0.564], ["O", 0.8473, 0.5588, 0.4878], ["In", 0.8769, 0.2239, 0.5731], ["O", 0.0936, 0.1219, 0.8177], ["In", 0.8247, 0.957, 0.5886], ["O", 0.08, 0.1866, 0.7267], ["O", 0.18, 0.9104, 0.7843], ["O", 0.1921, 0.3897, 0.6787], ["In", 0.2037, 0.9988, 0.8503], ["O", 0.3541, 0.845, 0.7048], ["In", 0.2461, 0.4024, 0.6174], ["In", 0.4699, 0.1898, 0.8126], ["In", 0.0889, 0.3096, 0.8154], ["O", 0.2204, 0.6452, 0.7537], ["O", 0.409, 0.0219, 0.6021], ["In", 0.7059, 0.0327, 0.7499], ["O", 0.6058, 0.9822, 0.545], ["O", 0.8744, 0.8743, 0.9884], ["O", 0.9816, 0.578, 0.8961], ["In", 0.0324, 0.077, 0.5032], ["In", 0.0249, 0.0379, 0.7636], ["O", 0.5768, 0.6843, 0.7043], ["In", 0.4766, 0.8666, 0.5719], ["In", 0.3588, 0.9588, 0.7575], ["O", 0.5041, 0.225, 0.8734], ["O", 0.0512, 0.2483, 0.5298], ["O", 0.6166, 0.4155, 0.4722], ["O", 0.952, 0.5684, 0.4131], ["In", 0.0081, 0.7829, 0.9034], ["O", 0.2757, 0.2871, 0.4609], ["O", 0.7018, 0.4923, 0.6225], ["O", 0.384, 0.0186, 0.8216], ["In", 0.063, 0.6988, 0.6065], ["In", 0.3229, 0.7802, 0.9259], ["In", 0.7208, 0.4498, 0.5276], ["O", 0.063, 0.4698, 0.4762], ["O", 0.0564, 0.6919, 0.5377], ["In", 0.2538, 0.2654, 0.5267], ["In", 0.5353, 0.8742, 0.8316], ["In", 0.1858, 0.8738, 0.6762], ["O", 0.1672, 0.4093, 0.7669], ["O", 0.2751, 0.5933, 0.9418], ["In", 0.8367, 0.3535, 0.7331], ["O", 0.4157, 0.5264, 0.4724], ["O", 0.0199, 0.945, 0.703], ["In", 0.5522, 0.1565, 0.5764], ["In", 0.7647, 0.2976, 0.8289], ["O", 0.7574, 0.459, 0.8635], ["O", 0.2095, 0.7073, 0.4578], ["O", 0.1909, 0.8233, 0.8773], ["O", 0.2473, 0.4569, 0.5385], ["In", 0.5629, 0.2326, 0.4832], ["O", 0.6866, 0.2639, 0.5387], ["O", 0.085, 0.7027, 0.6777], ["O", 0.8947, 0.2742, 0.6402], ["O", 0.5502, 0.9162, 0.7695], ["O", 0.9313, 0.4887, 0.701], ["In", 0.3201, 0.4907, 0.8026], ["O", 0.7229, 0.493, 0.7682], ["O", 0.2056, 0.1232, 0.8983], ["O", 0.6174, 0.6377, 0.4389], ["O", 0.406, 0.3301, 0.7757], ["O", 0.7283, 0.1197, 0.6045], ["O", 0.3716, 0.1279, 0.7274], ["O", 0.6567, 0.9792, 0.8705], ["O", 0.1842, 0.9872, 0.5301], ["In", 0.7092, 0.6683, 0.5961], ["In", 0.6724, 0.6829, 0.7609], ["O", 0.1203, 0.1155, 0.4364], ["In", 0.4192, 0.5537, 0.5416], ["O", 0.9627, 0.7566, 0.8322], ["In", 0.2522, 0.2776, 0.7271], ["In", 0.8232, 0.629, 0.8517], ["In", 0.1121, 0.5333, 0.7141], ["O", 0.2242, 0.3751, 0.9405], ["In", 0.8777, 0.4067, 0.9132], ["In", 0.8929, 0.4661, 0.6362], ["In", 0.1426, 0.7367, 0.809], ["In", 0.8313, 0.9147, 0.8447], ["O", 0.427, 0.4707, 0.7005], ["O", 0.9647, 0.2607, 0.9534], ["O", 0.1217, 0.1127, 0.9854], ["O", 0.7689, 0.8252, 0.728], ["O", 0.8028, 0.2171, 0.8874], ["O", 0.061, 0.7434, 0.9619], ["In", 0.6247, 0.8479, 0.6759], ["O", 0.438, 0.2249, 0.5295], ["In", 0.5405, 0.4377, 0.6494]]}, "structure_after_r2scan": {"lattice_angstrom": [[10.88, 0.0, 0.0], [0.0, 10.88, 0.0], [0.0, 0.0, 32.515]], "sites_fractional": [["Si", 0.0186, 0.0228, 0.4138], ["Si", 0.2378, 0.2131, 0.4166], ["Si", 0.9184, 0.4785, 0.4557], ["Si", 0.2713, 0.7601, 0.419], ["Si", 0.4708, 0.9708, 0.4189], ["Si", 0.769, 0.2505, 0.4194], ["Si", 0.5402, 0.4973, 0.4414], ["Si", 0.7113, 0.7356, 0.422], ["Si", 0.146, 0.3739, 0.3803], ["Si", 0.3767, 0.1124, 0.3757], ["Si", 0.1257, 0.8686, 0.3767], ["Si", 0.3741, 0.626, 0.3738], ["Si", 0.6175, 0.3744, 0.3807], ["Si", 0.8796, 0.1306, 0.3722], ["Si", 0.6186, 0.8748, 0.3774], ["Si", 0.8615, 0.6344, 0.3807], ["Si", 0.0072, 0.2615, 0.3356], ["Si", 0.2471, 0.9946, 0.334], ["Si", 0.9952, 0.7466, 0.3362], ["Si", 0.2533, 0.4974, 0.3344], ["Si", 0.4987, 0.2489, 0.3364], ["Si", 0.7486, 0.999, 0.3353], ["Si", 0.5012, 0.7495, 0.3343], ["Si", 0.746, 0.4994, 0.3372], ["Si", 0.125, 0.125, 0.2928], ["Si", 0.375, 0.375, 0.2928], ["Si", 0.125, 0.625, 0.2928], ["Si", 0.375, 0.875, 0.2928], ["Si", 0.625, 0.125, 0.2928], ["Si", 0.875, 0.375, 0.2928], ["Si", 0.625, 0.625, 0.2928], ["Si", 0.875, 0.875, 0.2928], ["Si", 0.0, 0.0, 0.251], ["Si", 0.25, 0.25, 0.251], ["Si", 0.0, 0.5, 0.251], ["Si", 0.25, 0.75, 0.251], ["Si", 0.5, 0.0, 0.251], ["Si", 0.75, 0.25, 0.251], ["Si", 0.5, 0.5, 0.251], ["Si", 0.75, 0.75, 0.251], ["Si", 0.125, 0.375, 0.2091], ["Si", 0.375, 0.125, 0.2091], ["Si", 0.125, 0.875, 0.2091], ["Si", 0.375, 0.625, 0.2091], ["Si", 0.625, 0.375, 0.2091], ["Si", 0.875, 0.125, 0.2091], ["Si", 0.625, 0.875, 0.2091], ["Si", 0.875, 0.625, 0.2091], ["Si", 0.0, 0.25, 0.1673], ["Si", 0.25, 0.0, 0.1673], ["Si", 0.0, 0.75, 0.1673], ["Si", 0.25, 0.5, 0.1673], ["Si", 0.5, 0.25, 0.1673], ["Si", 0.75, 0.0, 0.1673], ["Si", 0.5, 0.75, 0.1673], ["Si", 0.75, 0.5, 0.1673], ["Si", 0.125, 0.125, 0.1255], ["Si", 0.375, 0.375, 0.1255], ["Si", 0.125, 0.625, 0.1255], ["Si", 0.375, 0.875, 0.1255], ["Si", 0.625, 0.125, 0.1255], ["Si", 0.875, 0.375, 0.1255], ["Si", 0.625, 0.625, 0.1255], ["Si", 0.875, 0.875, 0.1255], ["Si", 0.9969, 0.0019, 0.0856], ["Si", 0.2493, 0.2529, 0.0814], ["Si", 0.0057, 0.4966, 0.0812], ["Si", 0.2531, 0.747, 0.0832], ["Si", 0.4967, 0.0041, 0.0826], ["Si", 0.7502, 0.2499, 0.0835], ["Si", 0.4965, 0.4994, 0.0827], ["Si", 0.7557, 0.7458, 0.0857], ["Si", 0.1342, 0.3809, 0.0346], ["Si", 0.3705, 0.1265, 0.0379], ["Si", 0.1234, 0.8783, 0.0461], ["Si", 0.3652, 0.6153, 0.0386], ["Si", 0.6269, 0.3735, 0.0417], ["Si", 0.8713, 0.1216, 0.0419], ["Si", 0.6291, 0.8727, 0.0467], ["Si", 0.8781, 0.6242, 0.0416], ["Si", 0.0196, 0.2223, 0.0024], ["Si", 0.2249, 0.006, 0.9994], ["Si", 0.9832, 0.7772, 0.0041], ["Si", 0.2784, 0.4713, 0.9797], ["Si", 0.4837, 0.2736, 0.9983], ["Si", 0.7653, 0.9722, 0.0019], ["Si", 0.5265, 0.7246, 0.0086], ["Si", 0.7315, 0.5198, 0.0014], ["In", 0.9887, 0.0947, 0.6705], ["O", 0.2172, 0.585, 0.8435], ["O", 0.4128, 0.4024, 0.9866], ["O", 0.5768, 0.0038, 0.6904], ["In", 0.9077, 0.7337, 0.5065], ["In", 0.6882, 0.1543, 0.6655], ["O", 0.4699, 0.5585, 0.7776], ["O", 0.0317, 0.3165, 0.8822], ["In", 0.8992, 0.7574, 0.6888], ["O", 0.4891, 0.8, 0.9667], ["In", 0.389, 0.6266, 0.7213], ["O", 0.6913, 0.7264, 0.8217], ["In", 0.6367, 0.8303, 0.9251], ["O", 0.8558, 0.988, 0.7935], ["O", 0.8788, 0.6314, 0.6328], ["O", 0.6612, 0.321, 0.6975], ["O", 0.2291, 0.2044, 0.5901], ["O", 0.636, 0.1831, 0.7854], ["O", 0.9447, 0.9819, 0.4546], ["O", 0.7511, 0.8088, 0.4643], ["In", 0.173, 0.7714, 0.5188], ["In", 0.0518, 0.1447, 0.916], ["In", 0.1851, 0.0124, 0.5963], ["In", 0.639, 0.1348, 0.9112], ["In", 0.7046, 0.9789, 0.4904], ["O", 0.204, 0.0382, 0.6611], ["O", 0.7768, 0.4594, 0.9598], ["O", 0.5247, 0.0293, 0.4615], ["O", 0.7975, 0.7659, 0.5585], ["O", 0.346, 0.7209, 0.5432], ["O", 0.6327, 0.6307, 0.9898], ["O", 0.6943, 0.0006, 0.9576], ["O", 0.0003, 0.98, 0.8859], ["O", 0.2714, 0.3537, 0.8557], ["O", 0.8453, 0.0347, 0.5335], ["In", 0.0522, 0.437, 0.5441], ["O", 0.2688, 0.9299, 0.9603], ["O", 0.9815, 0.038, 0.6064], ["In", 0.5436, 0.3817, 0.746], ["O", 0.8604, 0.3478, 0.4424], ["In", 0.2272, 0.478, 0.4545], ["O", 0.8136, 0.1146, 0.7134], ["O", 0.5034, 0.2125, 0.6374], ["O", 0.3691, 0.8665, 0.4335], ["O", 0.5054, 0.2121, 0.9521], ["O", 0.5598, 0.7536, 0.6189], ["In", 0.1604, 0.481, 0.8946], ["O", 0.4829, 0.7766, 0.8884], ["O", 0.1631, 0.8184, 0.6149], ["O", 0.0782, 0.4568, 0.6114], ["O", 0.7881, 0.8637, 0.65], ["In", 0.354, 0.2589, 0.9061], ["O", 0.8087, 0.7786, 0.9008], ["O", 0.717, 0.1588, 0.4551], ["O", 0.8979, 0.281, 0.7947], ["O", 0.5926, 0.5683, 0.5473], ["O", 0.3902, 0.458, 0.6046], ["In", 0.4002, 0.064, 0.6664], ["O", 0.8732, 0.3919, 0.5641], ["O", 0.8303, 0.5496, 0.4887], ["In", 0.8484, 0.1992, 0.5748], ["O", 0.137, 0.1146, 0.8077], ["In", 0.8188, 0.9277, 0.5912], ["O", 0.0537, 0.1644, 0.7263], ["O", 0.176, 0.8863, 0.7848], ["O", 0.1909, 0.3566, 0.6868], ["In", 0.2023, 0.9857, 0.8518], ["O", 0.3502, 0.8162, 0.7056], ["In", 0.2404, 0.3583, 0.6265], ["In", 0.4624, 0.1617, 0.8122], ["In", 0.0717, 0.2869, 0.8213], ["O", 0.2172, 0.6163, 0.7557], ["O", 0.3981, 0.9923, 0.6034], ["In", 0.7049, 0.9982, 0.753], ["O", 0.5911, 0.9581, 0.5428], ["O", 0.8744, 0.8747, 0.9889], ["O", 0.9836, 0.5665, 0.8969], ["In", 0.0207, 0.0495, 0.5075], ["In", 0.0252, 0.0124, 0.765], ["O", 0.5741, 0.6547, 0.7058], ["In", 0.4673, 0.8392, 0.5713], ["In", 0.358, 0.9273, 0.7599], ["O", 0.5118, 0.2205, 0.87], ["O", 0.0543, 0.2288, 0.5261], ["O", 0.6107, 0.3987, 0.4726], ["O", 0.9464, 0.5586, 0.4147], ["In", 0.0181, 0.7701, 0.9047], ["O", 0.2974, 0.2689, 0.4592], ["O", 0.6941, 0.4644, 0.6209], ["O", 0.3859, 0.9891, 0.8243], ["In", 0.0656, 0.6545, 0.6133], ["In", 0.3261, 0.772, 0.929], ["In", 0.7131, 0.4327, 0.5289], ["O", 0.0466, 0.4585, 0.4792], ["O", 0.0611, 0.6348, 0.5492], ["In", 0.2486, 0.2375, 0.5257], ["In", 0.5406, 0.852, 0.8347], ["In", 0.1788, 0.8459, 0.6791], ["O", 0.1507, 0.3847, 0.7729], ["O", 0.2731, 0.5852, 0.9438], ["In", 0.832, 0.3116, 0.7357], ["O", 0.4141, 0.5206, 0.4671], ["O", 0.0122, 0.9155, 0.7049], ["In", 0.5371, 0.125, 0.5772], ["In", 0.7363, 0.303, 0.8279], ["O", 0.7593, 0.458, 0.8642], ["O", 0.2137, 0.6899, 0.459], ["O", 0.1977, 0.8105, 0.8798], ["O", 0.2464, 0.4358, 0.5254], ["In", 0.5496, 0.2178, 0.4837], ["O", 0.6714, 0.2449, 0.5402], ["O", 0.0802, 0.6698, 0.6816], ["O", 0.8759, 0.2424, 0.6408], ["O", 0.5487, 0.889, 0.7716], ["O", 0.9229, 0.4511, 0.704], ["In", 0.3122, 0.4695, 0.8042], ["O", 0.7087, 0.4484, 0.7718], ["O", 0.2311, 0.1156, 0.8976], ["O", 0.6157, 0.6255, 0.4357], ["O", 0.391, 0.3034, 0.7765], ["O", 0.7101, 0.0851, 0.6062], ["O", 0.3562, 0.0958, 0.7297], ["O", 0.6572, 0.9693, 0.8725], ["O", 0.1774, 0.9678, 0.5319], ["In", 0.7035, 0.6446, 0.5977], ["In", 0.6609, 0.6465, 0.7644], ["O", 0.1264, 0.1179, 0.4317], ["In", 0.4042, 0.5352, 0.544], ["O", 0.9634, 0.7563, 0.8364], ["In", 0.23, 0.2384, 0.7364], ["In", 0.8234, 0.6296, 0.8569], ["In", 0.1023, 0.5009, 0.719], ["O", 0.2276, 0.364, 0.9437], ["In", 0.8713, 0.3871, 0.9126], ["In", 0.8823, 0.4345, 0.6394], ["In", 0.1364, 0.7165, 0.8099], ["In", 0.8415, 0.9248, 0.8527], ["O", 0.4245, 0.447, 0.6981], ["O", 0.9542, 0.2542, 0.9579], ["O", 0.1167, 0.1109, 0.9839], ["O", 0.7619, 0.794, 0.7316], ["O", 0.7883, 0.2184, 0.8859], ["O", 0.0592, 0.7365, 0.964], ["In", 0.6161, 0.8194, 0.6778], ["O", 0.4295, 0.1994, 0.5306], ["In", 0.5327, 0.4108, 0.6473]]}, "definitions": "The barrier for holes is the channel's valence edge less the insulator's, and that for electrons is the insulator's conduction edge less the channel's. By our own rule, the glass's valence edge passes over one filled level for every 20 anions, which in oxides usually puts it 0.2 to 0.7 eV under the highest, and with nitrogen can put it further. Its conduction edge passes over up to as many empty levels that are spread over fewer than ten atoms.", "notes_on_the_results": {"why_null": "Most of this design's stacks have no gap, so charge can cross their interfaces and pin the line-up. The mean barriers are left null, as are those of each stack with no gap."}, "run_times": ["r²SCAN and HSE06 on the channel's crystal in our DFT code (8 atoms): 26 s on 16 vCPUs (Intel Xeon).", "melt, quench and vibrations of the glass with PET-MAD, 6 runs (115 atoms): 1,498 to 3,510 s each on 4 vCPUs (AMD EPYC, Intel Xeon).", "r²SCAN relaxation of the glass in our DFT code, 6 runs (115 atoms): 99 to 531 s each on 16 vCPUs (AMD EPYC, Intel Xeon).", "levels of the glass in our DFT code, once with HSE06 and twice with dielectric-dependent PBE0, 6 runs (115 atoms): 359 to 813 s each on 16 vCPUs (AMD EPYC, Intel Xeon).", "melt and quench of the insulator on the channel with PET-MAD, 10 runs (234 atoms): 618 to 1,409 s each on 16 vCPUs (AMD EPYC, Intel Xeon).", "r²SCAN relaxation of the stack in our DFT code, 10 runs (234 atoms): 127 to 405 s each on 16 vCPUs (AMD EPYC, Intel Xeon)."]}